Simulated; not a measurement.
{"formula": "CoNi5Zn6", "space_group": "Cmmm", "property": "magnetic ground state among collinear orders", "method": {"name": "r²SCAN", "program": "dft", "known_error": "On metals of V to Ni other than oxides and halides in our tests, it told rightly whether a magnet has a net moment or is an antiferromagnet in 82 of 96, made strong magnets' net moments 14% too large on average, and gave moments to 13 of 22 that have no magnetic order. Its competing phases and elements may have used any of our builds. Put on one zero, their energies agreed within 0.13 meV per atom in nine of ten, but about one magnetic run in fifty ended in another state."}, "notes": ["The moments are spins alone, and a site's is that within a sphere whose radius is about 0.4 of its atom's shortest bond.", "A label such as Ni1 counts that element's sites, in the structure's order.", "r²SCAN puts the magnetic metals Cr, Fe and Co too low in energy beside many of their compounds, so one that has been made can seem unstable, most of all where that element is among its competing phases.", "Plain r²SCAN's moments in the antiferromagnetic metals that we tested were about right where the measured ones are large, but 1 to 2 μB too high where those are about 2 μB or less. Plain r²SCAN also gives moments, small or large, to many metals that have no magnetic order."], "caution": "Some of these results are doubtful; see the notes after them.", "structure": {"cell": {"a": 3.894, "b": 11.691, "c": 6.121}, "sites": [["Co", "2a", 0, 0, 0], ["Ni", "2d", 0, 0, 0.5], ["Ni", "4i", 0, 0.3326, 0], ["Ni", "4j", 0, 0.3332, 0.5], ["Zn", "4l", 0, 0.5, 0.2501], ["Zn", "8n", 0, 0.1669, 0.2502]], "relaxed_in": "r²SCAN", "starting_structure": "a calculated one from the Alexandria database"}, "values": {"magnetic_order": "antiferromagnetic", "kind_of_order_is_decided_in_this_method": true, "net_moment_μB_per_formula_unit": 0.0, "site_moments_μB": {"Co": [1.33, -1.33], "Ni1": [0.05, -0.05], "Ni2": [0.04, -0.04], "Ni3": [0.1, -0.1]}, "list_of_orders": [{"order": "the ground state's order (spins opposed in none of the Co–Co pairs at 3.91 Å, none at 6.07 Å and all at 6.18 Å)", "energy_meV_per_magnetic_atom": -33}, {"order": "spins opposed in all of the Co–Co pairs at 3.91 Å, none at 6.07 Å and half at 6.18 Å", "energy_meV_per_magnetic_atom": -22}, {"order": "parallel spins", "energy_meV_per_magnetic_atom": 0}, {"order": "spins opposed in all of the Co–Co pairs at 3.91 Å, all at 6.07 Å and half at 6.18 Å", "energy_meV_per_magnetic_atom": 33}]}, "ground_state": {"method": "r²SCAN", "program": "dft", "energy_above_hull_meV_per_atom": 26}, "notes_on_the_results": {"notes": ["By their coarse meshes of k-points, the list's energies can be several meV off.", "Spins are parallel out to 6.12 Å, and opposed in all of the Co–Co pairs at 6.16 Å and in none at 7.25 Å. The spins form alternating (010) layers, 5.8 Å apart.", "This is the lowest state found from seven collinear starts. The list's distances and energies, per Co, are from rougher runs with fewer k-points, on the structure relaxed from parallel spins. With the two compared states relaxed and with the full k-points, this state lies 37 meV per Co below parallel spins. The list leaves out further states, from +33 up."]}}